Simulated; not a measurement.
{"formula": "Sr2FeSbO6", "space_group": "I4/m", "property": "electric field gradients and quadrupole couplings", "method": {"name": "r²SCAN+U (U = 2.5 eV on Fe)", "program": "dft", "known_error": "In our tests on 74 crystals, none a known magnet or with a U, 83 quadrupole couplings lay typically 10% from the measured ones, but small ones can be far off, and in four salts with nearly degenerate d orbitals Fe's Mössbauer splittings were mostly 1.6 to 3 times too large."}, "notes": ["The gradients are for atoms at rest. Vzz is the tensor's principal value of largest size. A coupling is the size of eQVzz/h, for the isotope's tabulated quadrupole moment Q (Stone, IAEA, INDC(NDS)-0833, 2021). A site's number counts its element's sites in the structure's order.", "Spin–orbit coupling is left out, which can move the gradients at and beside Sb. In our tests it moved some heavy elements' by next to nothing, and Bi's in Bi₂Se₃ by over half.", "The gradients are those of the magnetic state, whose order, uneven filling of the orbitals or slight distortion can give a site a gradient or an asymmetry that the structure's symmetry forbids. Where it makes a site's atoms differ, the largest is given. An NQR line leaves out the hyperfine field of that order, which would split it.", "The remaining notes are on the crystal's structure and ground state.", "In our tests on oxides, the gap in r²SCAN with a U missed measured ones by 0.5 eV on average, and was about as often too wide as too narrow.", "r²SCAN+U can choose the wrong magnetic order, or give one to a crystal that really has none."], "structure": {"cell": {"a": 5.582, "c": 8.003}, "sites": [["Sr", "4d", 0, 0.5, 0.25], ["Fe", "2a", 0, 0, 0], ["Sb", "2b", 0, 0, 0.5], ["O", "4e", 0, 0, 0.2524], ["O", "8h", 0.2152, 0.2891, 0]], "relaxed_in": "r²SCAN+U (U = 2.5 eV on Fe)", "starting_structure": "a calculated one from the Open Quantum Materials Database"}, "values": {"sites": {"Sr": {"Vzz_1e21_V_per_m2": -3.58, "asymmetry": 0.0, "isotope": "87Sr", "quadrupole_coupling_size_MHz": 26.4, "highest_NQR_line_MHz": 4.4}, "Fe": {"Vzz_1e21_V_per_m2": 0.71, "asymmetry": 0.0}, "Sb": {"Vzz_1e21_V_per_m2": 0.82, "asymmetry": 0.0, "Vzz_axis": "along c (towards a neighbouring O)", "isotope": "121Sb", "quadrupole_coupling_size_MHz": 10.8, "highest_NQR_line_MHz": 3.23}, "O1": {"Vzz_1e21_V_per_m2": 9.49, "asymmetry": 0.0, "isotope": "17O", "quadrupole_coupling_size_MHz": 5.87, "highest_NQR_line_MHz": 1.76}, "O2": {"Vzz_1e21_V_per_m2": 9.38, "asymmetry": 0.01, "isotope": "17O", "quadrupole_coupling_size_MHz": 5.81, "highest_NQR_line_MHz": 1.74}}}, "ground_state": {"method": "r²SCAN+U", "program": "dft", "energy_above_hull_meV_per_atom": 0, "magnetic_order": "antiferromagnetic"}, "notes_on_the_results": {"notes": ["By Löwdin's projections, Sb's p orbital along the axis of Vzz holds 0.59 electrons, and the two across it 0.59 each on average. These counts move charge from anions to cations, so they compare only between sites with like neighbours, and to about 0.03 electron. In our tests an imbalance of under 0.2 electron followed the gradient poorly."]}, "run_times": {"this_property": ["r²SCAN+U single point with electric field gradients (20 atoms, 150 k-points, spin-polarised): 13 s on 16 vCPUs (AMD EPYC).", "r²SCAN+U single point (20 atoms, 150 k-points, spin-polarised): 19 s on 16 vCPUs (AMD EPYC).", "Together these used 8.5 vCPU-minutes."]}}